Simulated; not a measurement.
{"formula": "CeBr2Cl", "space_group": "P2_1/m", "property": "refractive index and optical absorption", "method": {"name": "r²SCAN+U by independent particles, moved to HSE06's gap, without excitons, local fields, phonons or spin–orbit coupling", "program": "dft", "known_error": "We have no test on magnets, and in our tests on 54 other crystals with direct gaps over 1.2 eV, it missed the refractive index measured below the gap by 3% on average."}, "notes": ["Spin–orbit coupling, which is left out, splits a partly filled f shell, and may change the gap and this spectrum markedly.", "The onsets share the error of HSE06's gap. We have no test on such magnets, and in our tests on 44 magnetic insulators of 3d metals HSE06 missed the measured gap by 0.7 eV on average.", "Coordinates of k are in the reciprocal axes of the conventional cell.", "The remaining notes are on the crystal's structure and ground state.", "In our tests on UO₂, CeO₂ and CeF₃, the gap in r²SCAN+U was about 1 to 3 eV too narrow (against the measured gaps in Chen and Kaltsoyannis, J. Phys. Chem. C 126, 11426, 2022; Lukens et al., Chemical Science, 2023; and Itoh et al., Journal of Luminescence, 2009).", "r²SCAN+U can choose the wrong magnetic order, or give one to a crystal that really has none."], "caution": "Some of these results are doubtful; see the notes after them.", "values": {"refractive_index_at_long_wavelengths": 1.88, "electronic_permittivity": 3.53, "refractive_index_at_589_nm": 1.91, "refractive_index_at_589_nm_by_polarisation": {"at 30° from c": 1.88, "at 56° from a": 1.91, "along b": 1.94}, "birefringence_at_long_wavelengths": 0.061, "birefringence_at_589_nm": 0.066, "abbe_number": 41, "onset_of_direct_absorption_at_1_per_μm_eV": 4.5, "onset_above_band_gap_eV": 0.04, "onset_of_direct_absorption_at_10_per_μm_eV": 6.11, "direct_absorption_at_589_nm_per_μm": 0, "efficiency_of_an_ideal_solar_cell_0.5_μm_thick_by_direct_absorption_percent": 0.0}, "structure": {"cell": {"a": 7.665, "b": 4.393, "c": 7.854, "beta": 116.83}, "sites": [["Ce", "2e", 0.1632, 0.25, 0.3329], ["Br", "2e", 0.1216, 0.25, 0.9094], ["Br", "2e", 0.5757, 0.25, 0.7039], ["Cl", "2e", 0.8186, 0.25, 0.4144]], "relaxed_in": "r²SCAN+U (U = 1 eV on Ce)", "starting_structure": "a calculated one from the Open Quantum Materials Database"}, "ground_state": {"method": "r²SCAN+U", "program": "dft", "energy_above_hull_meV_per_atom": 0, "magnetic_order": "ferromagnetic", "kind_of_order_is_decided_in_this_method": false}, "notes_on_the_results": {"notes": ["Every transition is moved up by 2.50 eV, which makes the least direct gap 4.45 eV, as in HSE06. That is also its band gap.", "The transition across r²SCAN+U's least direct gap, at the zone-boundary point k = (0, 0, 0.5), is forbidden or nearly so: its Kane energy 2|p|²/m is under 0.01 eV. The first transition at that point whose mean Kane energy is 1 eV or more lies 2.89 eV higher.", "The polarisations' onsets lie close together: their spread, from where one reaches 1 per μm to where all do, is 0.03 eV.", "Up to 11 eV, the mean ε₂, smoothed by 0.1 eV, has peaks of 0.49 at 5.5 eV, 1.5 at 6.4 eV and 7.3 at 9.3 eV.", "The shift exceeds the gap that it corrects, so the strength of the absorption near the edge is uncertain. Where that absorption is strong, the index is uncertain too, even at long wavelengths. In a magnet one shift for all transitions is crude, and those within an ion's own shell, which colour many such crystals, are missing. Its magnetic order, with its orbitals, has less symmetry than the given structure, and so adds to any difference between polarisations. Domains, or warmth, would average that part out. r²SCAN+U misplaces the f levels of Ce, so the transitions from or to them are unreliable.", "The remaining notes are on the crystal's structure and ground state.", "The magnetic order is undecided, since the lowest states are too close to rank with confidence.", "The gap depends on the order: in r²SCAN+U and on the same k-points, another state, with opposed spins and no net moment, has a gap that is 0.08 eV wider."]}, "run_times": {"this_property": ["HSE06 single point with band energies (8 atoms, 45 k-points, bands at 8 k-points, spin-polarised): 7.9 min on 16 vCPUs (Intel Xeon).", "r²SCAN+U single point with independent-particle optics, 2 runs (8 atoms, 180 k-points, spin-polarised): 2.0 min (1 k-point for the optics, 40 empty bands) and 6.2 min (66 empty bands, k·p interpolation between the k-points) on 16 vCPUs (Intel Xeon).", "Together these used 4.3 vCPU-hours."]}}